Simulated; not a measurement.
{"formula": "Sr3Y2O6", "space_group": "I4/mmm", "property": "Seebeck coefficient against doping and temperature", "of": {"carriers": "holes"}, "method": {"name": "Boltzmann equation at a constant relaxation time, on r²SCAN's bands with spin–orbit coupling", "program": "The DFT code and BoltzTraP2 26.3.1", "known_error": "In our only tests with gaps over 1 eV in r²SCAN, on three oxides and TiCoSb, whose gaps reach 2.2 eV, it fell short of all 14 measured coefficients, typically by a third. Our checks add no k-points between the lines that a note describes, so a value can occasionally be off by several times what they show, above all where many bands cross near an edge, as in a supercell."}, "notes": ["Each mass is that of one parabolic band with as many holes and the same conductivity or Seebeck coefficient.", "While one sign of carrier conducts, the coefficient depends on how the relaxation time changes with energy, and not on its length. The second set of values has scattering in proportion to the density of states, which in doped crystals missed measurements by more, nearly always falling short, and sometimes had the wrong sign.", "Doping only moves the Fermi level in the static crystal's bands, which is crude at 10²¹ per cm³. Phonon drag and polarons are left out, and whether the crystal can be so doped or so heated isn't calculated.", "The remaining notes are on the crystal's structure and ground state.", "The gap in r²SCAN is typically 20 to 30% too narrow, by our tests."], "caution": "Some of these results are doubtful; see the notes after them.", "values": {"net_doping_per_cm3": [1e+18, 1e+19, 1e+20, 1e+21], "seebeck_coefficient_microvolt_per_K": {"300 K": [573, 374, 179, 67], "600 K": [665, 467, 274, 133], "900 K": [744, 546, 351, 184]}, "seebeck_coefficient_with_scattering_by_density_of_states_microvolt_per_K": {"300 K": [563, 365, 166, -20], "600 K": [612, 413, 213, 25], "900 K": [656, 458, 260, 73]}, "seebeck_coefficient_by_axis_microvolt_per_K": {"a": {"300 K": [573, 374, 179, 67], "600 K": [664, 466, 273, 133], "900 K": [742, 544, 350, 183]}, "c": {"300 K": [997, 796, 564, 117], "600 K": [867, 668, 457, 199], "900 K": [908, 710, 508, 302]}}, "conductivity_over_relaxation_time_1e18_per_ohm_m_s": {"300 K": [0.019, 0.19, 1.9, 16], "600 K": [0.017, 0.17, 1.7, 14], "900 K": [0.014, 0.14, 1.4, 12]}, "conductivity_over_relaxation_time_by_axis_1e18_per_ohm_m_s": {"a": {"300 K": [0.028, 0.28, 2.8, 23], "600 K": [0.026, 0.26, 2.5, 21], "900 K": [0.022, 0.22, 2.1, 18]}, "c": {"300 K": [1.5e-05, 0.00016, 0.0024, 0.46], "600 K": [0.00016, 0.0016, 0.019, 0.38], "900 K": [0.0003, 0.003, 0.032, 0.4]}}, "fermi_level_below_the_valence_band_top_eV": {"300 K": [-0.12, -0.06, 0.01, 0.18], "600 K": [-0.28, -0.16, -0.04, 0.14], "900 K": [-0.48, -0.3, -0.12, 0.09]}, "conductivity_mass_in_electron_masses": {"300 K": [1.5, 1.5, 1.5, 1.8], "600 K": [1.6, 1.6, 1.7, 2.0], "900 K": [1.9, 1.9, 2.0, 2.3]}, "seebeck_mass_in_electron_masses": {"300 K": [1.9, 1.8, 1.7, 2.3], "600 K": [1.9, 1.9, 1.9, 2.6], "900 K": [2.3, 2.3, 2.4, 2.8]}, "highest_power_factor_over_relaxation_time_1e10_W_per_m_K2_s": {"300 K": 7.1, "600 K": 25, "900 K": 42}, "doping_at_that_power_factor_per_cm3": {"300 K": 1e+21, "600 K": 1e+21, "900 K": 1e+21}, "seebeck_coefficient_at_that_power_factor_microvolt_per_K": {"300 K": 67, "600 K": 133, "900 K": 184}, "with_a_coefficient_of_at_least_100_microvolt_per_K": {"highest_power_factor_over_relaxation_time_1e10_W_per_m_K2_s": {"300 K": 6.0}, "doping_at_that_power_factor_per_cm3": {"300 K": 1e+20}, "seebeck_coefficient_at_that_power_factor_microvolt_per_K": {"300 K": 160}}, "gap_of_these_bands_eV": 3.23}, "structure": {"cell": {"a": 4.294, "c": 20.371}, "sites": [["Sr", "2a", 0, 0, 0], ["Sr", "4e", 0, 0, 0.1824], ["Y", "4e", 0, 0, 0.4001], ["O", "4e", 0, 0, 0.2966], ["O", "8g", 0, 0.5, 0.0794]], "relaxed_in": "r²SCAN", "starting_structure": "a calculated one from the Open Quantum Materials Database"}, "ground_state": {"method": "r²SCAN", "program": "dft", "energy_above_hull_meV_per_atom": 179, "magnetic_order": "none"}, "notes_on_the_results": {"notes": ["The bands have a gap of 3.23 eV, against a gap of 3.23 eV without spin–orbit coupling.", "Within 0.3 eV of their top, the valence bands have maxima at the zone-boundary point k = (0.5, 0.5, 0) (one valley), at the zone-boundary point k = (0, 0, 1) (one valley, 0.13 eV lower), at the zone-boundary point k = (0.5, 0.5, 0.5) (one valley, 0.20 eV lower), at the zone-boundary point k = (0, 0, 1) (one valley, 0.22 eV lower) and further off at other points. Here k is in the reciprocal axes of the conventional cell. Valleys with a barrier of under 15 meV between them count as one. Where two bands cross, the interpolation can make the crossing look like a valley.", "The sums count the calculated bands' states within 1.2 eV of the band edges, with BoltzTraP2's limit on the Fermi function's argument (fd._FD_XMAX) set to 60. For the second set, our script finds the mean squared velocity at each energy in bins of 0.005 meV, on up to eight randomly shifted k-meshes.", "BoltzTraP2 interpolated the bands from 254 k-points that symmetry leaves distinct, and misses further points near the edges by about 1 meV. The crystal's lattice planes lie up to 10.2 Å apart, so each k-point near a band edge was put on a line of 12 across the zone, at right angles to those planes. As a check, the sums were repeated with lines of half as many, and with a Fourier series that is smoother from one line to the next, each time with other random shifts. That changes the given tables of Seebeck coefficients and conductivities by 2% or less, with a coefficient's size taken as at least 86 μV/K and at most 500.", "The values without an axis are for grains of all orientations side by side. It can conduct under 5% as well along c as it does at best, so the coefficient there is of little use.", "The highest power factor is sought among the dopings of 10¹⁷ to 10²¹ per cm³ that give the coefficient the carriers' own sign, and leave the Fermi level within 0.5 eV of the gap. At 300, 600 and 900 K it is still rising at one of those limits. At 300 K its coefficient is under 100 μV/K in size, so the carriers' own conduction of heat would leave a poor thermoelectric."]}, "run_times": {"this_property": ["r²SCAN+SOC single point with band energies, 3 runs (11 atoms, 64 k-points): from 8 s (bands at 30 k-points) to 20 s (bands at 76 k-points) on 16 vCPUs (Intel Xeon), summing to 39 s.", "r²SCAN+SOC single point with band energies (11 atoms, 64 k-points, bands at 163 k-points): 88 s on 4 vCPUs (Intel Xeon).", "BoltzTraP2, band interpolation and Boltzmann transport, 3 runs (11 atoms, 13 bands): from 35 s to 36 s (both of those: 254 irreducible k-points) on 4 vCPUs (AMD EPYC), summing to 1.8 min.", "BoltzTraP2, band interpolation and search for valleys (11 atoms, 13 bands, 97 irreducible k-points): 3 s on 4 vCPUs (Intel Xeon).", "Together these used 24 vCPU-minutes."]}}